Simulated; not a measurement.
{"title": "The resistivity that dilute W adds to Al3Ti", "method": "Plane-wave PAW DFT in our DFT code, at 570 eV with a Fermi–Dirac smearing of 0.1 eV. In a small cell of 64 sites, r²SCAN relaxed each defect from one or more shaken starts with no symmetry, and the lowest end was searched for lower electronic and magnetic states in each functional but LAK, which is run without spin, and only where r²SCAN finds no moment. A moment that gains under 0.01 eV is dropped. That form, and up to two within 0.2 eV of it, were then relaxed with their symmetry held in a large cell of 256 sites at the crystal's own lattice, which chose between them. The resistivity is that of a lone defect in the infinite metal, to all orders in the large cell's self-consistent potential (on 4×4×4 k-points), and is averaged over its equivalent sites and orientations. One at.% is one defect for each 100 of the crystal's atoms. PBEsol, RPBE and LAK take the same structure, scaled to their own volume of the crystal. It's the cold, dilute limit, with no phonons, clusters or Kondo effect, and with no spin–orbit coupling unless that is named.", "our tests": "In our r²SCAN tests on about ten symmetric defects in six good metals, a denser mesh or a smearing of 0.04 eV changed the resistivity by at most 2%, and a cell of half the size by at most 4% (or 5% for one very weak scatterer). On 28 impurities' places, about twice as many fresh starts of the same kinds found nothing lower by more than about 0.01 eV, but other kinds of start often did. The functionals' spread is no bound on the error. Where H, B, C, N, O, F, P, S, Cl or Ar stands for a host atom, it was also searched from farther off that site. That found a lower form or pair at about one site in five, as their records say. Other guests had that search only in a few roomy hosts. About 600 of the searched sites also had a wider search in VASP, which led to a still lower form or pair at about 4% of them, so some of the rest probably have one too.", "lab check": "This method passed its lab check on elemental metals. The main method differed from the measured residual resistivities of 67 solutes and vacancies, in 12 elemental metals, by 30% on average, where our limit for passing is 35%. The 6 vacancies were off by a factor of 1.6 on average (5 too high), and the 12 solutes in cobalt by a factor of 1.6 on average (11 too low). The worst was a magnetic solute, too low by a factor of 4.9 in r²SCAN, but within a quarter in three other functionals. The main method differed from 6 less certain values, among them Ru's only two, by a factor of 2.3 on average. We found no measurement for Rh, Ir or a compound.", "host": {"formula": "Al3Ti", "structure": "D022", "space group": "I4/mmm (139)", "a, b and c in r²SCAN, Å": [3.827, 3.827, 8.556]}, "defects": [{"defect": "W on the Ti site", "the added resistivity in the dilute limit, in µΩ·cm per at.%, as a mean over directions": {"r²SCAN": 11.8, "PBEsol": 11.6, "RPBE": 11.7, "LAK": 11.8}, "the methods' range, as % of their mean": 2, "that resistivity along each axis, in r²SCAN": {"a": 10.7, "c": 14.2}, "that resistivity from the small cell, in r²SCAN": {"relaxed": 12.3, "with the host's atoms left on their sites": 12.1, "relaxed, with spin–orbit coupling": 12.3}, "the relaxed defect, in r²SCAN": {"nearest atoms' distances from it, Å (and those of their sites in the perfect crystal)": ["4 Al at 2.69 (2.71)", "8 Al at 2.86 (2.87)"], "largest move of a host atom, Å": 0.02, "swelling of the crystal at a fixed number of sites, Å³, from the stress": -5.0, "Bader charge, e": -3.15, "host atoms' median Bader charges, e": {"Ti": 0.9}}, "search": {"starts": 1}}, {"defect": "W on the Al site 2b", "the added resistivity in the dilute limit, in µΩ·cm per at.%, as a mean over directions": {"r²SCAN": 14.6, "PBEsol": 15.4, "RPBE": 15.1, "LAK": 13.6}, "the methods' range, as % of their mean": 12, "that resistivity along each axis, in r²SCAN": {"a": 11.9, "c": 20.2}, "that resistivity from the small cell, in r²SCAN": {"relaxed": 14.9, "with the host's atoms left on their sites": 15.5, "relaxed, with spin–orbit coupling": 15.0}, "the relaxed defect, in r²SCAN": {"nearest atoms' distances from it, Å (and those of their sites in the perfect crystal)": ["4 Ti at 2.73 (2.71)", "8 Al at 2.84 (2.87)"], "largest move of a host atom, Å": 0.04, "swelling of the crystal at a fixed number of sites, Å³, from the stress": -0.4, "Bader charge, e": -1.74, "host atoms' median Bader charges, e": {"Ti": 0.89}}, "search": {"starts": 1}, "doubts": ["Some of these results are doubtful; see the notes after them."], "notes_on_the_results": {"doubts": ["In r²SCAN it lies 0.2 eV above two separate defects, W on the Ti site and Ti on the Al site 2b, so it's probably only metastable against parting into those."]}}, {"defect": "W on the Al site 4d", "the added resistivity in the dilute limit, in µΩ·cm per at.%, as a mean over directions": {"r²SCAN": 44.3, "PBEsol": 45.6, "RPBE": 45.4, "LAK": 43.3}, "the methods' range, as % of their mean": 5, "that resistivity along each axis, in r²SCAN": {"a": 43.0, "c": 46.9}, "that resistivity from the small cell, in r²SCAN": {"relaxed": 44.4, "with the host's atoms left on their sites": 44.7, "relaxed, with spin–orbit coupling": 44.3}, "the relaxed defect, in r²SCAN": {"nearest atoms' distances from it, Å (and those of their sites in the perfect crystal)": ["4 Al at 2.72 (2.71)", "4 Ti at 2.81 (2.87)", "4 Al at 2.83 (2.87)"], "largest move of a host atom, Å": 0.07, "swelling of the crystal at a fixed number of sites, Å³, from the stress": 1.5, "Bader charge, e": -2.79, "host atoms' median Bader charges, e": {"Ti": 0.89}}, "search": {"starts": 1}}], "where it sits": {"about": "Each place's energy over the lowest one's, in eV, with any host atom that it replaces returned to the crystal. Vibrations are left out, and this doesn't say how much dissolves. The energies depend on the host's chemical potentials, and are given at the two outer bounds, where one of its own point defects costs nothing. A compound that forms a second phase first can stop an eV or more short of either. A functional is left out if those defects lack it, or if in it they would form by themselves. A place that is lowest at both bounds is lowest at any composition, and otherwise these don't settle it.", "at the bound that is rich in Al": {"on the Ti site": {"r²SCAN": 0.0, "PBEsol": 0.0, "RPBE": 0.0}, "on the Al site 2b": {"r²SCAN": 2.89, "PBEsol": 2.68, "RPBE": 2.58}, "on the Al site 4d": {"r²SCAN": 3.16, "PBEsol": 2.94, "RPBE": 2.79}}, "at the bound that is rich in Ti": {"on the Ti site": {"r²SCAN": 0.0, "PBEsol": 0.0, "RPBE": 0.0}, "on the Al site 2b": {"r²SCAN": 0.24, "PBEsol": 0.19, "RPBE": 0.18}, "on the Al site 4d": {"r²SCAN": 0.52, "PBEsol": 0.45, "RPBE": 0.39}}, "halfway between those": {"on the Ti site": {"r²SCAN": 0.0, "PBEsol": 0.0, "RPBE": 0.0}, "on the Al site 2b": {"r²SCAN": 1.56, "PBEsol": 1.44, "RPBE": 1.38}, "on the Al site 4d": {"r²SCAN": 1.84, "PBEsol": 1.69, "RPBE": 1.59}}}, "series": ["The resistivity of W in place of an atom in conductors for wiring", "The resistivity of foreign atoms on the Ti site of Al3Ti", "The resistivity of foreign atoms on the Al site 2b of Al3Ti", "The resistivity of foreign atoms on the Al site 4d of Al3Ti"], "structures, in r²SCAN": {"crystal": {"primitive vectors, Å": [[0.0, -3.8266, 0.0], [-3.8266, 0.0, 0.0], [1.9133, -1.9133, -4.2779]], "atoms, Å": ["Ti 0 0 0", "Al -1.9133 -1.9133 0", "Al -1.9133 -3.8266 -2.139", "Al 0 -1.9133 -2.139"], "supercell, in primitive vectors": [[2, -2, -4], [-3, -1, -2], [1, 3, -2]]}, "W on the Ti site": {"place in the crystal, Å": [0.0, 0.0, 0.0], "nearest atoms, from there": ["W 0 0 0", "Al -1.905 -1.905 0", "Al 1.905 1.905 0", "Al -1.905 1.905 0", "Al 1.905 -1.905 0", "Al -1.904 0 2.138", "Al 0 -1.904 -2.138", "Al 0 1.904 2.138", "Al 1.904 0 -2.138", "Al -1.904 0 -2.138", "Al 0 1.904 -2.138", "Al 0 -1.904 2.138", "Al 1.904 0 2.138", "Ti 0 -3.829 0", "Ti 0 3.829 0", "Ti 3.829 0 0", "Ti -3.829 0 0", "Al 0 0 4.295", "Al 0 0 -4.295"]}, "W on the Al site 2b": {"place in the crystal, Å": [-1.913, -1.913, 0.0], "nearest atoms, from there": ["W 0 0 0", "Ti 1.933 -1.933 0", "Ti -1.933 -1.933 0", "Ti 1.933 1.933 0", "Ti -1.933 1.933 0", "Al 0 -1.922 2.098", "Al -1.922 0 2.098", "Al 0 1.922 2.098", "Al 0 -1.922 -2.098", "Al 1.922 0 -2.098", "Al 0 1.922 -2.098", "Al 1.922 0 2.098", "Al -1.922 0 -2.098", "Al 0 -3.854 0", "Al 0 3.854 0", "Al 3.854 0 0", "Al -3.854 0 0", "Ti 0 0 4.259", "Ti 0 0 -4.259"]}, "W on the Al site 4d": {"place in the crystal, Å": [-1.913, -3.827, -2.139], "nearest atoms, from there": ["W 0 0 0", "Al 1.923 -1.923 0", "Al -1.923 -1.923 0", "Al 1.923 1.923 0", "Al -1.923 1.923 0", "Ti 1.887 0 2.076", "Ti -1.887 0 2.076", "Ti 0 1.887 -2.076", "Ti 0 -1.887 -2.076", "Al 0 -1.923 2.08", "Al -1.923 0 -2.08", "Al 1.923 0 -2.08", "Al 0 1.923 2.08", "Al 0 -3.861 0.019", "Al 0 3.861 0.019", "Al 3.861 0 -0.019", "Al -3.861 0 -0.019", "Al 0 0 4.278", "Al 0 0 -4.278", "Al -3.826 -1.923 2.119", "Al 3.826 -1.923 2.119", "Al 1.923 -3.826 -2.119", "Al -1.923 -3.826 -2.119", "Al -1.923 3.826 -2.119", "Al 3.826 1.923 2.119", "Al -3.826 1.923 2.119", "Al 1.923 3.826 -2.119"]}}, "run_times": ["r²SCAN relaxation of the perfect crystal in our DFT code (4 atoms): 9 s on 8 vCPUs (AMD EPYC).", "r²SCAN relaxations from several starts, without symmetry, in our DFT code, 3 runs (64 atoms): 257 to 576 s each on 16 vCPUs (AMD EPYC, Intel Xeon).", "r²SCAN search for lower electronic states in our DFT code, 3 runs (64 atoms): 327 to 407 s each on 16 vCPUs (AMD EPYC 9755, Intel Xeon).", "PBEsol stresses of the perfect crystal, for its volume, in our DFT code (4 atoms): 13 s on 8 vCPUs (AMD EPYC).", "PBEsol search for lower electronic states in our DFT code, 3 runs (64 atoms): 73 to 170 s each on 16 vCPUs (AMD EPYC, AMD EPYC 9R45, Intel Xeon).", "RPBE stresses of the perfect crystal, for its volume, in our DFT code (4 atoms): 13 s on 8 vCPUs (AMD EPYC).", "RPBE search for lower electronic states in our DFT code, 3 runs (64 atoms): 74 to 139 s each on 16 vCPUs (AMD EPYC, Intel Xeon).", "r²SCAN relaxation in our DFT code, 3 runs (256 atoms): 175 to 290 s each on 16 vCPUs (AMD EPYC, Intel Xeon, Intel Xeon 6975P-C).", "r²SCAN residual resistivity in our DFT code, 9 runs (64 to 256 atoms): 46 to 1,141 s each on 16 vCPUs (AMD EPYC, AMD EPYC 9755, Intel Xeon, Intel Xeon 6975P-C).", "PBEsol residual resistivity in our DFT code, 3 runs (256 atoms): 258 to 1,154 s each on 16 vCPUs (AMD EPYC, AMD EPYC 9755).", "RPBE residual resistivity in our DFT code, 3 runs (256 atoms): 294 to 589 s each on 16 vCPUs (AMD EPYC, Intel Xeon).", "LAK stresses of the perfect crystal, for its volume, in our DFT code (4 atoms): 37 s on 8 vCPUs (Intel Xeon).", "LAK residual resistivity in our DFT code, 2 runs (256 atoms): 381 to 481 s each on 16 vCPUs (AMD EPYC, AMD EPYC 9R45).", "r²SCAN+SOC residual resistivity in our DFT code, 3 runs (64 atoms): 182 to 827 s each on 16 vCPUs (AMD EPYC, AMD EPYC 9R45, Intel Xeon).", "r²SCAN single point on the perfect supercell in our DFT code, 2 runs (64 to 256 atoms): 8 to 66 s each on 16 vCPUs (AMD EPYC).", "PBEsol single point on the perfect supercell in our DFT code (256 atoms): 54 s on 16 vCPUs (AMD EPYC).", "RPBE single point on the perfect supercell in our DFT code (256 atoms): 39 s on 16 vCPUs (AMD EPYC).", "r²SCAN stresses of the perfect crystal, for its volume, in our DFT code (4 atoms): 23 s on 8 vCPUs (AMD EPYC).", "LAK residual resistivity in our DFT code, in which at least one calculation stopped for want of memory: 290 s on 16 vCPUs (AMD EPYC).", "LAK residual resistivity in our DFT code (256 atoms): 35 s on one H100."]}